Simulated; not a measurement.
{"formula": "CeRh3", "space_group": "Pm-3m", "property": "relaxed structure and ground state", "method": {"name": "r²SCAN", "program": "VASP 6.6.1", "in_general": "The crystal is relaxed with density functional theory in VASP, a plane-wave PAW code, using r²SCAN, a meta-GGA functional, with spin. DFT starts from a learned potential's guess (PET-MAD or PET-OMat) where that lies near the starting structure, and from the starting structure too where the guess goes far. A few collinear magnetic orders are tried wherever a moment survives, and the relaxation keeps the starting symmetry unless such an order lowers it. All this is at 0 K, for perfectly ordered crystals, without zero-point energy, spin–orbit coupling, a Hubbard U or long-range dispersion forces. VASP gives the energies, forces and stresses, and our own optimiser moves the atoms and the cell, with the stress corrected for the finite cutoff."}, "notes": ["r²SCAN leaves the 4f electron of trivalent Ce at the Fermi level, which can make an insulator a metal. A partly filled 4f shell has several states in r²SCAN, and a calculation can end in one that is up to 0.1 eV per atom above the lowest."], "values": {"volume_Å3_per_atom": 16.41, "density_g_per_cm3": 11.36, "formation_energy_eV_per_atom": -0.656, "cohesive_energy_eV_per_atom": 5.72, "band_gap_eV": 0.0, "magnetic_order": "none"}, "structure": {"cell": {"a": 4.034}, "sites": [["Ce", "1a", 0, 0, 0], ["Rh", "3c", 0, 0.5, 0.5]], "relaxed_in": "r²SCAN", "starting_structure": "a measured one from the Crystallography Open Database", "before_relaxation": {"space_group": "Pm-3m", "cell": {"a": 4.023}, "sites": [["Ce", "1a", 0, 0, 0], ["Rh", "3c", 0, 0.5, 0.5]]}}, "measured": ["Measured at an unlisted temperature: a = 4.023 Å (Harris et al., Journal of the Less-Common Metals 29, 299, 1972; COD 1524497). The relaxed volume is 0.8% larger."], "notes_on_the_results": {"notes": ["Relaxed CeRh₃: space group Pm-3m, 4 atoms in the primitive cell, 16.41 Å³ per atom, 11.36 g/cm³", "Neighbours: Ce has 12 Rh at 2.85 Å [cuboctahedron]. Rh has 4 Ce at 2.85 Å and 8 Rh at 2.85 Å [cuboctahedron].", "Formation energy: −0.656 eV per atom, from fcc Ce (space group Fm-3m) and fcc Rh (space group Fm-3m).", "Cohesive energy: 5.72 eV per atom, from free atoms. The elements' own are Ce 4.00, Rh 5.42. These all leave out spin–orbit coupling, which usually lowers a free atom's energy more than a bound one's, and so would probably lower the crystal's cohesive energy.", "Magnetism: no moments. No lower state came from starting with parallel spins.", "Band gap (r²SCAN): none, so it is a metal. The density of states at the Fermi level, averaged over about 0.1 eV, is 0.81 per eV per atom."]}, "run_times": {"this_calculation": ["VASP, r²SCAN single point, 3 runs (4 atoms, light settings): from 87 s (5×5×5 k-mesh, spin-polarised) to 2.8 min (500 k-points, spin-polarised) on 4 vCPUs (AMD EPYC), summing to 5.7 min.", "The learned potential PET-OMat, finite-difference Hessian to precondition DFT's relaxation, 2 runs (4 atoms): 9 to 10 s each on 4 vCPUs (AMD EPYC).", "VASP, r²SCAN relaxation (4 atoms, 500 k-points, 2 steps): 2.3 min on 4 vCPUs (AMD EPYC).", "VASP, r²SCAN relaxation (4 atoms, 13×13×13 k-mesh, 1 step): 71 s on 16 vCPUs (AMD EPYC).", "VASP, r²SCAN single point with band energies (4 atoms, 686 k-points, bands at 78 k-points): 1.9 min on 4 vCPUs (Intel Xeon).", "Together these used 60 vCPU-minutes."]}}